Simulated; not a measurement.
{"material": "amorphous Sb₃₀P₈Te₆₂", "nominal_atomic_percent": {"P": 8.0, "Sb": 30.0, "Te": 62.0}, "how_its_cells_were_made": "A learned potential (a NEP) cooled 6 melts of about 100 atoms (starting temperature 1200 K) at 0.7 to 6.3 K/ps, under 0.3 GPa, and another, PET-MAD, annealed them. VASP, in r²SCAN+rVV10 without spin, then relaxed each glass's atoms and volume at 0 K. The melts were cooled under a load, which was chosen to bring six trial glasses near their measured densities. So fast a quench leaves more disorder than a real glass has, and the composition may really crystallise or unmix.", "remarks": ["Some of these results are doubtful; see the notes after them."], "cell": "Number 2 of 5. One cell's values scatter about the glass's.", "atoms_in_the_cell": {"P": 8, "Sb": 30, "Te": 62}, "structure": {"method": "A learned potential's quench, last relaxed in r²SCAN+rVV10 by our DFT code.", "cubic_cell_side_angstrom": 15.065, "positions_angstrom": {"P": [[2.88, 0.98, 10.73], [9.37, 5.7, 12.01], [11.49, 10.0, 1.84], [1.09, 0.22, 11.8], [14.92, 0.32, 9.94], [2.36, 6.46, 7.94], [4.2, 7.57, 7.39], [1.69, 1.07, 8.85]], "Sb": [[3.05, 0.46, 3.54], [11.67, 4.71, 12.85], [0.97, 6.3, 5.75], [13.76, 6.09, 3.36], [10.61, 3.9, 2.12], [5.92, 9.6, 4.52], [8.05, 3.89, 15.01], [1.47, 12.66, 12.1], [7.48, 6.06, 8.65], [8.19, 11.87, 0.6], [5.72, 6.72, 13.23], [6.77, 1.41, 1.8], [9.86, 12.16, 7.88], [9.79, 6.42, 5.31], [2.19, 10.78, 4.07], [4.45, 9.83, 10.67], [7.75, 0.22, 6.87], [12.53, 6.15, 8.83], [4.77, 13.09, 14.38], [14.95, 6.56, 10.37], [12.29, 12.49, 2.18], [11.26, 13.23, 13.33], [3.25, 4.01, 7.68], [3.57, 3.62, 0.58], [14.3, 0.81, 13.82], [2.28, 9.14, 13.92], [0.03, 3.68, 10.76], [8.69, 10.65, 11.76], [11.74, 0.18, 5.33], [14.93, 13.09, 6.45]], "Te": [[14.53, 8.5, 14.53], [4.26, 0.72, 13.99], [12.1, 12.41, 5.67], [14.77, 9.23, 6.3], [1.03, 13.27, 3.41], [5.33, 14.03, 2.53], [2.12, 3.74, 5.06], [10.6, 9.37, 7.66], [3.02, 7.76, 1.71], [8.44, 2.13, 4.0], [7.76, 7.99, 2.27], [4.39, 6.81, 10.37], [8.79, 6.64, 14.24], [14.3, 0.76, 6.39], [1.85, 1.25, 0.74], [8.11, 12.73, 5.64], [0.48, 9.13, 2.46], [4.23, 12.86, 11.46], [3.95, 7.59, 4.82], [9.93, 13.89, 1.55], [11.82, 3.72, 10.19], [7.87, 3.61, 10.71], [12.35, 0.35, 11.82], [4.79, 3.02, 3.13], [7.03, 14.56, 9.57], [7.38, 11.28, 9.36], [2.82, 6.34, 12.82], [13.12, 7.55, 12.26], [7.83, 8.18, 6.67], [4.39, 10.66, 2.28], [5.93, 2.06, 9.26], [11.91, 6.31, 1.2], [14.82, 2.11, 2.7], [14.5, 3.68, 13.55], [1.67, 9.65, 11.19], [14.59, 12.93, 9.41], [10.04, 2.36, 13.72], [4.37, 0.64, 6.21], [13.63, 12.63, 14.74], [12.5, 1.7, 1.2], [7.87, 13.12, 13.09], [1.47, 5.57, 0.76], [6.17, 3.51, 12.92], [5.44, 9.61, 13.43], [9.65, 7.58, 10.48], [12.0, 4.1, 4.59], [11.32, 11.52, 11.06], [14.32, 4.53, 7.24], [12.57, 8.25, 4.84], [2.66, 14.09, 7.71], [5.47, 6.2, 1.0], [2.85, 3.43, 11.37], [8.01, 5.23, 3.45], [10.46, 0.59, 7.79], [5.78, 4.74, 6.67], [13.28, 9.63, 8.66], [4.89, 11.41, 6.61], [10.26, 10.17, 14.74], [2.96, 9.78, 7.83], [9.58, 9.88, 3.48], [9.54, 4.52, 7.35], [2.14, 12.14, 14.89]]}}, "density": {"method": "The volume that VASP's r²SCAN+rVV10 gave after the learned potential's quench.", "known_error": "It was about 4% under the measured density in 32 chalcogenide glasses and films.", "g_per_cm3": 5.74}, "thermal_conductivity": {"method": "Calculated by the harmonic theory of Allen and Feldman, in r²SCAN+rVV10 without spin, by our plane-wave PAW DFT code. That relaxed the cell's atoms again at its volume, to 0.003 eV/Å, and found its force constants by perturbation theory, at 300 eV and Γ. They were interpolated to 4×4×4 wavevectors. The long-ranged forces of the Born charges are left out in this cell, where the filled and empty levels at that k-point, which may be a defect's, lie within 0.5 eV, and the levels there are smeared by 0.05 eV. A mode's diffusivity sums its couplings to the others by the heat flux, and we gave that sum's delta function a Gaussian's standard deviation of 0.27 meV, which is four spacings of the lower half of the modes. The modes have Bose–Einstein statistics, and the structure is frozen at every temperature. Anharmonicity, the long free paths of sound waves, any electrons' heat and a film's interfaces are left out.", "known_error": "It usually reads low, and it failed its check on changes. For about 35 chalcogenide glasses and films at room temperature, it gave a median of about 0.75 of the measured value, and 0.6 to 1.15 for eight in ten. Most bulk selenides read about 0.7, as did Ge₂Sb₂Te₅, the best-measured film, while one laboratory's films and two Te-rich glasses mostly read high. It followed the changes among bulk Ge–Ga–Se glasses, but among like tellurides it did worse than assuming none. Other temperatures are unchecked, and many such glasses soften or crystallise below 600 K.", "cautions": ["Some of these results are doubtful; see the notes after them."], "at_300_k_w_per_m_k": 0.155, "along_x_y_and_z_at_300_k_w_per_m_k": [0.158, 0.15, 0.158], "by_temperature_w_per_m_k": {"100 K": 0.145, "150 K": 0.151, "200 K": 0.153, "250 K": 0.155, "300 K": 0.155, "400 K": 0.156, "500 K": 0.156, "600 K": 0.156}, "notes_on_the_results": {"cautions": ["In this cell, some interpolated modes away from Γ are imaginary, and are left out."]}}, "notes_on_the_results": {"remarks": ["3 of the 6 melts showed Bragg peaks at first, and ended amorphous only when cooled again, faster.", "1 of the 6 melts ended with crystallites or stacked layers, and is left out."]}, "run_times": ["r²SCAN+rVV10 relaxation, perturbation theory and Allen–Feldman sums in our DFT code (100 atoms): 4,638 s on 16 vCPUs (AMD EPYC)."]}